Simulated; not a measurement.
{"formula": "LiAg2PbF8", "space_group": "P1", "property": "effective masses", "method": {"name": "r²SCAN without spin–orbit coupling or phonons, as the bare bands' conductivity masses, averaged over each edge's carriers at 300 K", "program": "The DFT code and BoltzTraP2 26.3.1"}, "notes": ["A carrier's mass is the harmonic mean over directions.", "The distance to the next band is the least at one k-point, among the states within 0.1 eV of the edge.", "A density-of-states mass is that of one band with both spins which would hold as many carriers.", "Spin–orbit coupling on its heavy atoms can change the masses markedly.", "The moments are held in their order, which a real crystal may have lost at 300 K. Another order, even of nearly the same energy, can halve or double a heavy mass.", "Coordinates of k are in the reciprocal axes of the conventional cell.", "The remaining notes are on the crystal's structure and ground state.", "r²SCAN can choose the wrong magnetic order, or give one to a crystal that really has none."], "caution": "Some of these results are doubtful; see the notes after them.", "structure": {"cell": {"a": 5.162, "b": 5.592, "c": 6.416, "alpha": 70.13, "beta": 68.55, "gamma": 89.25}, "sites": [["Li", "1a", 0, 0, 0], ["Ag", "1a", 0.5106, 0.5023, 0.0035], ["Ag", "1a", 0.737, 0.2112, 0.5712], ["Pb", "1a", 0.3022, 0.8033, 0.4517], ["F", "1a", 0.1364, 0.5459, 0.3379], ["F", "1a", 0.1996, 0.0711, 0.1755], ["F", "1a", 0.2752, 0.8835, 0.765], ["F", "1a", 0.4106, 0.4681, 0.6651], ["F", "1a", 0.5923, 0.1553, 0.324], ["F", "1a", 0.6725, 0.7552, 0.188], ["F", "1a", 0.84, 0.2635, 0.8326], ["F", "1a", 0.8663, 0.8176, 0.6365]], "relaxed_in": "r²SCAN", "starting_structure": "a calculated one from the Alexandria database"}, "values": {"electron_mass_mₑ": 4.0, "electron_masses_by_direction_mₑ": {"at 9° from [1−1−1]": 2.0, "at 18° from [1−11]": 4.5, "at 24° from [11−1]": 25}, "electron_density_of_states_mass_mₑ": 2.6, "effective_density_of_conduction_states_at_300_K_per_cm3": 1.1e+20, "conduction_bottom_at": "Γ", "distance_to_the_next_conduction_band_of_its_spin_eV": 0.84, "distance_to_the_conduction_bottom_of_the_other_spin_eV": 0.72, "hole_mass_mₑ": 13, "hole_masses_by_direction_mₑ": {"at 16° from c": 5.6, "at 23° from the normal to the ac plane": 31, "at 23° from a": 34}, "hole_density_of_states_mass_mₑ": 9.9, "effective_density_of_valence_states_at_300_K_per_cm3": 7.8e+20, "valence_top_at": "near k = (0.19, 0.35, 0.04)", "distance_to_the_next_valence_band_of_its_spin_eV": 0.19, "distance_to_the_valence_top_of_the_other_spin_eV": 0.2}, "ground_state": {"method": "r²SCAN", "program": "dft", "energy_above_hull_meV_per_atom": 40, "magnetic_order": "ferromagnetic"}, "notes_on_the_results": {"notes": ["The gap of these bands, 0.24 eV, is well under HSE06's, 1.19, so their edges may be other states than the real ones, or have other shapes.", "The remaining notes are on the crystal's structure and ground state.", "The crystal's relaxation began in space group I-4 with 12 atoms in the primitive cell, and didn't keep that symmetry.", "Without a U, the gap in r²SCAN of a compound with moments on an open d shell can be several times too narrow."], "on_the_method": {"known_error": "We have no test on magnets or on bands as narrow as its electrons' and holes', whose masses depend strongly on the functional, and whose real carriers often hop as small polarons."}}, "run_times": {"this_property": ["r²SCAN single point with band energies, 6 runs (12 atoms, 294 k-points, spin-polarised): from 2.1 min (bands at 134 k-points) to 27 min (bands at 170 k-points) on 4 vCPUs (Intel Xeon), summing to 43 min.", "BoltzTraP2, band interpolation and Boltzmann transport (12 atoms, 7 bands, 570 irreducible k-points): 22 s on 4 vCPUs (Intel Xeon).", "Together these used 2.9 vCPU-hours."]}}